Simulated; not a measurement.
{"formula": "Sr2ZnPdO5", "space_group": "Cmc2_1", "property": "point defect", "of": {"defect": "Pd vacancy"}, "method": {"name": "HSE06 supercell at one k-point, with the atoms held where r²SCAN left them after a search in PBEsol, and corrected for its size", "program": "VASP 6.6.1, with our DFT code for the band gap and the permittivities, and pydefect 0.10.1 for the correction"}, "notes": ["Charges from +2 to −4 were calculated, in a supercell of 90 atoms whose images lie 10.3 Å apart. There, at one mean-value k-point, away from Γ, VASP relaxed 56 defect structures with PBEsol, and then, with r²SCAN, the best at each charge that the defect held. A relaxation stops, often at its first step in the second functional, once it is predicted to gain under 4 meV more in the first or 8 meV in the second, and that gain is counted. One that runs out of steps may have up to 50 meV left. The size correction (after Kumagai and Oba) uses a static permittivity of 12.5 to 17.6 by axis.", "VASP then ran HSE06 on six of the defect's structures and on the perfect cell, with the atoms held. Those are the states that were stable in r²SCAN or might become so, and the hybrid hasn't tested any other charge. The valence-band top is the perfect cell's highest level, moved by r²SCAN's step from its k-point to the true top, and the gap of 1.9 eV is HSE06's by our DFT code.", "Only the nearest neighbours are listed, so longer bonds may be left out.", "The remaining notes are on the crystal's structure and ground state.", "The gap of an oxide of Zn, Cd, In or tetravalent Sn in r²SCAN is often half the real one."], "caution": "Some of these results are doubtful; see the notes after them.", "values": {"host_band_gap_eV": 1.92, "stable_charges": null, "transition_levels": [{"charges": "+1/-2", "above_valence_band_eV": null, "below_conduction_band_eV": null}, {"charges": "-2/-3", "above_valence_band_eV": null, "below_conduction_band_eV": null}, {"charges": "-3/-4", "above_valence_band_eV": 1.41, "below_conduction_band_eV": 0.5}]}, "structure": {"cell": {"a": 3.28, "b": 14.184, "c": 10.296}, "sites": [["Sr", "4a", 0, 0.0998, 0], ["Sr", "4a", 0, 0.1297, 0.3717], ["Zn", "4a", 0, 0.4496, 0.2193], ["Pd", "4a", 0, 0.2174, 0.6521], ["O", "4a", 0, 0.0723, 0.6232], ["O", "4a", 0, 0.2745, 0.0289], ["O", "4a", 0, 0.2989, 0.2735], ["O", "4a", 0, 0.358, 0.678], ["O", "4a", 0, 0.4989, 0.3881]], "relaxed_in": "r²SCAN", "starting_structure": "a calculated one from the Alexandria database"}, "ground_state": {"method": "r²SCAN", "program": "our DFT code", "energy_above_hull_meV_per_atom": 63, "magnetic_order": "none"}, "notes_on_the_results": {"notes": ["The study in r²SCAN has these doubts. The closed shell at a charge of −2 came out unstable beside a stable open one, from whose structure it wasn't started. So a lower form or spin of it may have been missed, and its energy and levels aren't settled. That charge may be the lowest in mid-gap, so the energy there isn't settled. The hybrid ran only on its structures, so a level beside a charge of −2 isn't settled here either.", "As the Fermi level rises through the gap, the defect's charge seems to go from +1 to −2, then −3, then −4. (+1/−2) isn't settled, and came out 0.80 eV above the valence-band top and 1.12 eV below the conduction-band bottom. It takes more than one electron at once, but there the charge 0 lies 0.10 eV higher and −1 lies 0.01 eV higher, so near that a negative U isn't shown. (−2/−3) isn't settled, and came out 1.40 eV above the valence-band top and 0.51 eV below the conduction-band bottom. (−3/−4) lies 1.41 eV above the valence-band top and 0.50 eV below the conduction-band bottom.", "Counting from the valence-band top, the study from r²SCAN's energies, in the same gap, has (+1/0) at 0.32 eV; (0/−1) at 1.05 eV; (−1/−4) at 1.33 eV. Not all of that study's levels are settled.", "At a charge of −4, its 6 nearest O (at first 2.01 to 2.08 Å away) move about 0.4 Å outwards. At a charge of −3, with one unpaired electron and 78% of the atoms' spin on two O, its 6 nearest O (at first 2.01 to 2.08 Å away) move about 0.4 Å outwards. At a charge of −2, its 6 nearest O (at first 2.01 to 2.08 Å away) move by up to 0.5 Å outwards and 0.4 Å inwards, and two O have formed a bond of 1.46 Å. At a charge of +1, with one unpaired electron and 62% of the atoms' spin on two O, one O atom nearby moves 1.8 Å, into the empty site, and then has 2 O at 1.47 to 1.50 Å.", "At a charge of +1, HSE06 leaves a force of 1.3 eV/Å, net of any in the perfect cell, on an atom, so that state might gain up to some tenths of an eV by relaxing.", "At a charge of −2 or above, the vacancy's holes can bond the anions around it in many ways. So further starting structures brought those anions together, or moved one towards the empty site. The most promising new structures, if any, were also relaxed in r²SCAN, and count where it finds them clearly lower. A still lower one isn't ruled out. Not every starting structure settled in the search for a distortion that traps a hole at a charge of −4, so a lower state at a charge of −3 may have been missed."], "on_the_method": {"known_error": "This sort of defect wasn't checked systematically, but donors' levels deeper than 0.1 eV were 0.3 eV from measured ones on average, and anion vacancies' 0.5 eV."}}, "run_times": {"this_property": ["Our DFT code, r²SCAN single point (18 atoms, 81 k-points): 49 s on 4 vCPUs (Intel Xeon).", "Our DFT code, HSE06 single point with band energies (18 atoms, 80 k-points, bands at 4 k-points): 2.2 min on 16 vCPUs (AMD EPYC).", "Our DFT code, r²SCAN single point with band energies (18 atoms, 80 k-points, bands at 4 k-points): 23 s on 4 vCPUs (Intel Xeon).", "Our DFT code, r²SCAN DFPT Γ-point phonons, permittivity and Born charges with their ground state (18 atoms, 120 k-points, further k-points of its own for the field's response): 76 s on 16 vCPUs (AMD EPYC).", "pydefect, finite-size charge corrections, 59 runs: 2 to 5 s each on 4 vCPUs, summing to 2.4 min.", "Its runs, timed or not, include those on the perfect crystal, and the semilocal search for the defect's structures."]}}